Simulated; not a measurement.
{"formula": "BaYAgTe3", "space_group": "Cmcm", "property": "band gap under pressure", "method": {"name": "r²SCAN+rVV10, from cells of slightly less and more volume with the shape and atoms relaxed, at 0 K", "program": "dft", "known_error": "In our tests of r²SCAN on nine mostly stiff crystals without moments, the gap's dE/d ln V was on average 1.0 eV from the measured one and its dE/dP 7 meV per GPa, though a soft crystal's error per GPa can be many times that."}, "notes": ["The slopes leave out spin–orbit coupling, which can change them.", "The remaining notes are on the crystal's structure and ground state.", "r²SCAN+rVV10 puts Cu's and Ag's filled d levels too high, so such a compound's gap is typically 0.6 to 1.1 eV too narrow, and can close.", "With spin–orbit coupling a gap in r²SCAN+rVV10 is usually too narrow, so it needn't be nearer the real one than the gap without."], "caution": "Some of these results are doubtful; see the notes after them.", "structure": {"cell": {"a": 4.505, "b": 14.955, "c": 11.417}, "sites": [["Ag", "4c", 0, 0.4683, 0.25], ["Ba", "4c", 0, 0.7551, 0.25], ["Y", "4a", 0, 0, 0], ["Te", "4c", 0, 0.0797, 0.25], ["Te", "8f", 0, 0.3608, 0.0509]], "relaxed_in": "r²SCAN+rVV10", "starting_structure": "a measured one from the Crystallography Open Database"}, "values": {"gap_slope_with_pressure_meV_per_GPa": -52.5, "gap_slope_with_log_volume_eV": 2.12, "least_direct_gap_slope_with_log_volume_eV": 0.96, "hydrostatic_bulk_modulus_GPa": 40.4}, "ground_state": {"method": "r²SCAN+rVV10", "program": "dft", "energy_above_hull_meV_per_atom": 0, "band_gap_eV": 1.02, "band_gap_with_spin_orbit_eV": 0.79, "magnetic_order": "none"}, "notes_on_the_results": {"notes": ["With 2% less and more volume (steps of 0.02 in ln V), and the shape and atoms relaxed, the pressure changes by +0.85 and −0.77 GPa, which is a bulk modulus of 40.4 GPa. Each 1% of volume changes a by 0.27%, b by 0.42% and c by 0.31%.", "The r²SCAN+rVV10 gap changes by −43 meV when squeezed and by +42 meV when stretched, so dE/d ln V is 2.12 eV and dE/dP is −52.5 meV per GPa.", "The least direct gap changes by −20 meV when squeezed and by +19 meV when stretched, so its dE/d ln V is 0.96 eV and its dE/dP is −23.8 meV per GPa.", "A slope of under 1 eV in the volume is within the method's error, so even its sign is unsure."]}, "run_times": {"this_property": ["r²SCAN+rVV10 relaxation in a fixed cell, 6 runs (12 atoms, 120 k-points): from 9 s (1 step) to 20 s (4 steps) on 16 vCPUs (AMD EPYC), summing to 98 s.", "r²SCAN+rVV10 single point with band energies, 3 runs (12 atoms, bands at 54 k-points): from 9 s (24 k-points) to 11 s (81 k-points) on 16 vCPUs (AMD EPYC), summing to 30 s.", "Together these used 34 vCPU-minutes."]}}